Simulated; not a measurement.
{"formula": "Ba4Os6O18Cl", "space_group": "I23", "property": "relaxed structure and formation energy", "method": {"name": "r²SCAN", "program": "dft", "known_error": "On oxides and halides in our tests, it missed measured formation enthalpies by 0.07 eV per atom and volumes by 1% on average. Its competing phases and elements may have used any of our builds. Put on one zero, their energies agreed within 0.13 meV per atom in nine of ten, but about one magnetic run in fifty ended in another state."}, "notes": ["A learned potential took the relaxation's first steps, and DFT finished it. No distortion of lower symmetry was looked for, except any that an order of spins or orbitals brings, so the crystal may be unstable against one.", "The values with spin–orbit coupling rest on a further run, with no atom moved and the spins started along c. All the others leave it out.", "The hull is built from a list of measured and predicted phases of these elements, in the same method. Most of those were relaxed by a learned potential and then loosely by DFT, which in a few left the potential's cell as it was.", "In our tests the cohesive energies of 22 transition metals missed by 0.4 eV per atom on average, and a compound carries its elements' errors in proportion.", "The states at the Fermi level are averaged over about 0.1 eV.", "A label such as O1 counts that element's sites, in the structure's order.", "The formation energy is relative to bcc Ba, hcp Os, O₂ molecules and Cl₂ molecules.", "Our list of phases has no other structure of this formula, so none was compared.", "Without a U, r²SCAN can turn an insulating oxide or halide with moments into a metal.", "The magnetic orders were compared without spin–orbit coupling, which is strong on Os, and can change which is lowest.", "r²SCAN can give a metal moments that are too large, or that the real one lacks, and can choose the wrong order."], "values": {"formation_energy_eV_per_atom": -1.854, "energy_above_hull_meV_per_atom": 0, "cohesive_energy_eV_per_atom": 5.62, "band_gap_eV": 0.0, "states_at_fermi_level_per_eV_per_atom": 0.2, "unenhanced_sommerfeld_coefficient_mJ_per_K2_per_mol_of_atoms": 0.46, "density_g_per_cm3": 8.06, "volume_Å3_per_atom": 14.31, "magnetic_order": "antiferromagnetic", "kind_of_order_is_decided_in_this_method": true, "net_moment_μB_per_formula_unit": 0.0, "formation_energy_with_spin_orbit_eV_per_atom": -1.859, "band_gap_with_spin_orbit_eV": 0.0, "states_at_fermi_level_with_spin_orbit_per_eV_per_atom": 0.17, "dimensions_of_bonding": 3, "is_polar": false, "nearest_neighbours_Å": {"Os–O": 1.96, "Ba–O": 2.67, "Ba–Cl": 3.01}, "neighbours": {"Ba": "9 O (3 at 2.67, 3 at 2.86 and 3 at 2.89 Å) and 1 Cl at 3.01 Å", "Os": "6 O (2 at 1.96 and 4 at 1.97 Å) and 1 Os at 2.57 Å [OsO₆ octahedron, angles 84 to 99°]", "O1": "2 Os at 1.97 Å (81° apart) and 2 Ba at 2.86 Å", "O2": "2 Os at 1.96 and 1.97 Å (136° apart) and 2 Ba at 2.67 and 2.89 Å", "Cl": "4 Ba at 3.01 Å"}, "shortest_distances_of_other_pairs_Å": {"Ba–Os": 3.46}, "lowest_mixture_of_other_formulas": [{"formula": "Ba2Os3O9", "space_group": "I23", "share_of_atoms": 0.483, "formation_energy_eV_per_atom": -1.839, "structure_is_by_analogy": true}, {"formula": "BaOs2O6", "space_group": "P-1", "share_of_atoms": 0.466, "formation_energy_eV_per_atom": -1.703, "structure_is_by_analogy": true}, {"formula": "BaCl2", "space_group": "Fm-3m", "share_of_atoms": 0.052, "formation_energy_eV_per_atom": -2.951, "structure_is_from": "the Materials Project"}], "energy_above_that_mixture_meV_per_atom": -21}, "structure": {"cell": {"a": 9.399}, "sites": [["Ba", "8c", 0.1852, 0.1852, 0.1852], ["Os", "12e", 0.1365, 0.5, 0], ["O", "12d", 0.3404, 0, 0], ["O", "24f", 0.0114, 0.2915, 0.6402], ["Cl", "2a", 0, 0, 0]], "relaxed_in": "r²SCAN", "before_relaxation": {"source": "a calculated one from the Materials Project", "space_group": "I23", "cell": {"a": 9.488}, "sites": [["Ba", "8c", 0.1849, 0.1849, 0.1849], ["Os", "12e", 0.1348, 0.5, 0], ["O", "12d", 0.339, 0, 0], ["O", "24f", 0.0115, 0.2907, 0.6404], ["Cl", "2a", 0, 0, 0]]}}, "notes_on_the_results": {"notes": ["Through its 9 O and 1 Cl, Ba shares faces with 3 Os, edges with 3 Ba and 3 Os, and corners with 6 Ba and 3 Os. Through its 6 O, Os shares faces with 2 Ba, edges with 2 Ba and 1 Os, and corners with 2 Ba and 4 Os (Os–O–Os 136°).", "The BaCl₂ in the mixture lies 4 meV per atom below its usual form, which is in space group Pnma (COD 1528836).", "The relaxed crystal is itself among the listed phases, one from the Materials Project, and the Materials Project or the COD lists a sample in its space group."]}, "run_times": {"relaxation_and_ground_state": ["r²SCAN single point, 2 runs (29 atoms): 17 s (4×4×4 k-mesh, light settings) and 28 s (3×3×3 k-mesh, spin-polarised) on 4 vCPUs (AMD EPYC).", "r²SCAN single point, 10 runs (spin-polarised): from 12 s (29 atoms, 4×4×4 k-mesh, light settings) to 68 s (58 atoms, 108 k-points) on 16 vCPUs (AMD EPYC), summing to 4.9 min.", "r²SCAN relaxation, 2 runs (spin-polarised): 29 s (29 atoms, 5×5×5 k-mesh, 5 steps) and 2.0 min (58 atoms, 54 k-points, 6 steps) on 16 vCPUs (AMD EPYC).", "r²SCAN single point (29 atoms, 4×4×4 k-mesh, spin-polarised, light settings): 86 s on 16 vCPUs (AMD EPYC).", "r²SCAN single point with band energies (58 atoms, 108 k-points, bands at 32 k-points, spin-polarised): 2.8 min on 16 vCPUs (AMD EPYC).", "r²SCAN single point with density of states (58 atoms, 3×3×3 k-mesh, 6×6×6 k-mesh for the density of states, spin-polarised): 2.3 min on 16 vCPUs (Intel Xeon).", "r²SCAN+SOC single point with density of states (58 atoms, 3×3×3 k-mesh, 6×6×6 k-mesh for the density of states): 9.6 min on 16 vCPUs (AMD EPYC).", "Together these used 6.3 vCPU-hours."]}}